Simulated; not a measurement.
{"formula": "Tl2CdBr8", "space_group": "C2/m", "property": "Bader charges", "method": {"name": "r²SCAN+rVV10, with Bader's analysis of the density", "program": "our DFT code", "known_error": "In our tests on over 100 crystals, our DFT code's and VASP's mean charges of an element differed by 0.01 e in the median, and by about 0.3 e at most, in perchlorates, where our DFT code's match a calculation with all the electrons."}, "notes": ["Sites are numbered by element in the order of the structure's list, and are given only where an element's atoms differ by 0.05 e or more.", "A Bader charge is not an oxidation state: in a salt it's usually smaller, and in an alloy it also counts how the atoms share the space.", "Our own script averages the atoms' charges, and gives any maximum of the density on a bond between two like atoms of a non-metal or metalloid to those atoms.", "The values leave out spin–orbit coupling.", "The remaining notes are on the crystal's structure and ground state.", "The gap of a halide in r²SCAN+rVV10 is typically 25 to 35% too narrow, by our tests."], "caution": "The crystal's structure or ground state is in some doubt; see the notes after the results.", "structure": {"cell": {"a": 14.111, "b": 7.842, "c": 6.628, "beta": 86.38}, "sites": [["Tl", "4i", 0.1792, 0, 0.3896], ["Cd", "2a", 0, 0, 0], ["Br", "4i", 0.1792, 0, 0.784], ["Br", "4i", 0.3528, 0, 0.2667], ["Br", "8j", 0.0751, 0.2454, 0.2449]], "relaxed_in": "r²SCAN+rVV10", "starting_structure": "a calculated one from the Alexandria database"}, "values": {"mean_charges_e": {"Tl": 1.08, "Cd": 1.08, "Br": -0.4}, "charges_of_unlike_sites_e": {"Br1": -0.43, "Br2": -0.37, "Br3": -0.41}, "mean_basin_volumes_Å3": {"Tl": 23.9, "Cd": 17.1, "Br": 37.5}}, "ground_state": {"method": "r²SCAN+rVV10", "program": "our DFT code", "energy_above_hull_meV_per_atom": 49, "magnetic_order": "none"}, "notes_on_the_results": {"notes": ["The remaining notes are on the crystal's structure and ground state.", "The crystal's relaxation moved far from the starting structure."]}, "run_times": {"this_property": ["Our DFT code, r²SCAN+rVV10 single point with Bader charges (11 atoms, 120 k-points): 17 s on 16 vCPUs (Intel Xeon)."]}}